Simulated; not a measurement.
{"formula": "Sr2TaN3", "space_group": "Cmc2_1", "property": "band gap under pressure", "method": {"name": "r²SCAN, from cells of slightly less and more volume with the shape and atoms relaxed, at 0 K", "program": "dft", "known_error": "In our tests of r²SCAN on nine mostly stiff crystals without moments, the gap's dE/d ln V was on average 1.0 eV from the measured one and its dE/dP 7 meV per GPa, though a soft crystal's error per GPa can be many times that."}, "notes": ["The slopes leave out spin–orbit coupling, which can change them.", "The remaining notes are on the crystal's structure and ground state.", "The gap in r²SCAN is typically 20 to 30% too narrow, by our tests."], "structure": {"cell": {"a": 11.783, "b": 6.869, "c": 5.579}, "sites": [["Sr", "8b", 0.1612, 0.1703, 0], ["Ta", "4a", 0, 0.345, 0.4732], ["N", "4a", 0, 0.3933, 0.1271], ["N", "8b", 0.1366, 0.198, 0.5318]], "relaxed_in": "r²SCAN", "starting_structure": "a guess, made by putting other elements into another crystal's structure, and relaxing or resizing it with learned potentials"}, "values": {"gap_slope_with_pressure_meV_per_GPa": 42.0, "gap_slope_with_log_volume_eV": -3.71, "least_direct_gap_slope_with_log_volume_eV": -2.92, "hydrostatic_bulk_modulus_GPa": 88.3}, "ground_state": {"method": "r²SCAN", "program": "dft", "energy_above_hull_meV_per_atom": 0, "band_gap_eV": 2.66, "band_gap_with_spin_orbit_eV": 2.66, "magnetic_order": "none"}, "notes_on_the_results": {"notes": ["With 2% less and more volume (steps of 0.02 in ln V), and the shape and atoms relaxed, the pressure changes by +1.83 and −1.70 GPa, which is a bulk modulus of 88.3 GPa. Each 1% of volume changes a by 0.28%, b by 0.15% and c by 0.56%.", "The r²SCAN gap changes by +73 meV when squeezed and by −75 meV when stretched, so dE/d ln V is −3.71 eV and dE/dP is 42.0 meV per GPa.", "The least direct gap changes by +57 meV when squeezed and by −60 meV when stretched, so its dE/d ln V is −2.92 eV and its dE/dP is 33.1 meV per GPa."]}, "run_times": {"this_property": ["r²SCAN relaxation in a fixed cell, 6 runs (12 atoms, 160 k-points): from 9 s (1 step) to 21 s (5 steps) on 16 vCPUs (AMD EPYC), summing to 82 s.", "r²SCAN single point with band energies, 3 runs (12 atoms, 48 k-points, bands at 36 k-points): 17 to 19 s each on 4 vCPUs (AMD EPYC), summing to 55 s.", "Together these used 26 vCPU-minutes."]}}